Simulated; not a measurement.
{"formula": "NaMg2CoH8", "space_group": "P-3m1", "property": "Bader charges", "method": {"name": "r²SCAN, with Bader's analysis of the density", "program": "our DFT code", "known_error": "In our tests on over 100 crystals, our DFT code's and VASP's mean charges of an element differed by 0.01 e in the median, and by about 0.3 e at most, in perchlorates, where our DFT code's match a calculation with all the electrons."}, "notes": ["Sites are numbered by element in the order of the structure's list, and are given only where an element's atoms differ by 0.05 e or more.", "A Bader charge is not an oxidation state: in a salt it's usually smaller, and in an alloy it also counts how the atoms share the space.", "Our own script averages the atoms' charges, and gives any maximum of the density on a bond between two like atoms of a non-metal or metalloid to those atoms.", "The remaining notes are on the crystal's structure and ground state.", "The gap in r²SCAN is typically 20 to 30% too narrow, by our tests."], "values": {"mean_charges_e": {"Na": 0.89, "Mg": 1.68, "Co": 0.11, "H": -0.55}, "charges_of_unlike_sites_e": {"H1": -0.8, "H2": -0.46}, "mean_basin_volumes_Å3": {"Na": 11.0, "Mg": 5.7, "Co": 11.4, "H": 10.7}}, "structure": {"cell": {"a": 4.336, "c": 7.314}, "sites": [["Na", "1a", 0, 0, 0], ["Mg", "2d", "1/3", "2/3", 0.3585], ["Co", "1b", 0, 0, 0.5], ["H", "2d", "1/3", "2/3", 0.1129], ["H", "6i", 0.1606, 0.8394, 0.623]], "relaxed_in": "r²SCAN", "starting_structure": "a calculated one from the Alexandria database"}, "ground_state": {"method": "r²SCAN", "program": "our DFT code", "energy_above_hull_meV_per_atom": 32, "magnetic_order": "none"}, "run_times": {"this_property": ["Our DFT code, r²SCAN single point with Bader charges (12 atoms, 375 k-points): 18 s on 4 vCPUs (Intel Xeon)."]}}